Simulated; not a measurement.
{"material": "amorphous Si₇₅Mg₂₅ oxide", "family": "silicate glasses and oxynitrides", "design": {"base": "Si", "second": "Mg", "second_percent": 25, "third": null, "third_percent": 0, "fourth": null, "fourth_percent": 0, "nitrogen": 0}, "nominal_atomic_percent": {"Mg": 9.09, "O": 63.64, "Si": 27.27}, "method": "One cell of this glass, which learned potentials quenched from the melt and DFT then relaxed. One cell's values scatter about the glass's. Springs kept the hot anions from pairing. So fast a quench leaves more disorder than a real glass has, and the composition may really crystallise or unmix. VASP then calculated the cells in r²SCAN+rVV10 at one k-point, without spin. A cell counts as relaxed if no force is over 0.15 eV/Å. A learned potential proposes how the ions follow a strain or a field, and directions in which it slides are pinned. That can leave one cell's modulus a fifth too high. The moduli are Voigt's averages, an upper bound. Neighbours are counted within 1.32 times the cation's usual distance to its three nearest anions, and their means are over the cations. The mean bond length averages each kind of bond's median. The formation energy is from the elements' crystals and molecules, whose runs had their own cutoff and k-meshes, with no correction. The electrons' responses are plain r²SCAN's. The spectrum is of independent electrons on a finer mesh, with the empty bands raised by HSE06's shift. Tauc's line is fitted where α is 30,000 to 200,000 per cm, and no gap is given where it ends well below the cells' lowest transitions. The index is at 633 nm, from ε∞ in a finite field, with that spectrum's dispersion.", "check_against_measurements": {"summary": "Against measurements on dense films and bulk glasses of oxides and oxynitrides, this method's mean error, and its root-mean-square error in a change, were: density 1% low and 5% (45 cases); Young's modulus 18% low and 21% (29 cases); index 1% high and 3% (34 cases); dielectric constant κ 3% low and 37% (76 cases); Tauc gap 13% low and 23% (31 cases, and 1 with no value). Over amorphous materials of all sorts, they were 1% high and 2% for 50 bond lengths, and 1% high and 13% for 53 coordination numbers. No formation energy or thermal conductivity was compared.", "properties": {"density": {"bar": "met", "least_change_taken_as_resolved": "12%"}, "Young's modulus": {"bar": "missed, with an error in a change of 21% (23% among films), against a bar of 11% and 64% for predicting no change", "least_change_taken_as_resolved": "26%"}, "refractive index": {"bar": "missed, with an error in a change of 4.1% among films, against a bar of 3.5% and 19% for predicting no change", "least_change_taken_as_resolved": "7%"}, "dielectric constant κ": {"bar": "missed, with an error in a change of 37% (45% among films), against a bar of 15% and 90% for predicting no change", "least_change_taken_as_resolved": "57%"}, "Tauc gap": {"bar": "missed, with an error in a change of 23%, against a bar of 9% and 39% for predicting no change", "least_change_taken_as_resolved": "26%"}, "mean bond length": {"bar": "missed, with an error in a change of 2.7% among films, against a bar of 2% and 22% for predicting no change", "least_change_taken_as_resolved": "4%"}, "mean coordination number": {"bar": "missed, with an error in a change of 13% (15% among films), against a bar of 10% and 69% for predicting no change", "least_change_taken_as_resolved": "17%"}}}, "atoms_in_the_cell": {"Mg": 9, "O": 63, "Si": 27}, "density_g_per_cm3": 2.555, "youngs_modulus_gpa": 79.983, "mean_coordination": 4.139, "mean_bond_length_angstrom": 1.732, "formation_energy_ev_per_atom": -2.958, "static_dielectric_constant": 5.623, "refractive_index": 1.543, "tauc_gap_ev": 6.546, "bulk_modulus_gpa": 49.302, "shear_modulus_gpa": 32.524, "electronic_dielectric_constant": 2.351, "hse06_gap_between_levels_at_gamma_ev": 5.586, "failures": [], "structure_from_the_learned_potential": {"cubic_cell_side_angstrom": 10.934, "positions_angstrom": {"Mg": [[4.833, 7.222, 3.551], [1.876, 3.891, 2.683], [1.792, 0.521, 0.868], [2.142, 8.569, 9.995], [2.809, 0.409, 7.044], [9.654, 5.029, 0.389], [7.255, 6.948, 0.216], [1.006, 3.341, 10.348], [4.128, 3.869, 4.529]], "O": [[2.286, 6.986, 6.417], [5.581, 0.278, 10.425], [7.27, 8.603, 7.168], [5.106, 3.083, 8.828], [0.27, 8.578, 10.758], [7.675, 3.534, 3.058], [0.2, 3.835, 1.332], [0.425, 1.332, 4.555], [3.718, 2.421, 0.142], [2.633, 8.21, 3.507], [4.554, 6.847, 7.534], [6.312, 6.995, 9.491], [7.23, 6.168, 6.143], [9.045, 7.985, 5.342], [3.986, 3.79, 2.53], [7.377, 2.067, 9.635], [9.843, 10.231, 4.22], [3.643, 0.854, 8.891], [2.689, 0.151, 3.871], [9.409, 5.559, 7.435], [0.25, 1.639, 0.02], [0.881, 4.596, 7.376], [4.992, 6.836, 1.683], [7.272, 4.169, 7.965], [2.515, 3.354, 9.021], [7.788, 5.278, 1.107], [6.074, 3.26, 0.955], [7.607, 10.563, 8.879], [7.214, 10.235, 2.912], [6.547, 8.197, 4.618], [2.404, 7.016, 1.121], [0.502, 8.845, 5.882], [3.973, 4.929, 0.198], [0.236, 7.616, 2.356], [0.978, 10.076, 1.834], [0.285, 6.83, 8.826], [1.764, 1.904, 2.254], [1.805, 2.048, 6.988], [4.753, 9.243, 8.845], [4.265, 1.194, 6.103], [8.341, 3.934, 5.583], [10.55, 4.448, 9.641], [9.286, 10.191, 6.768], [2.996, 9.481, 5.804], [6.678, 1.691, 7.185], [1.972, 9.216, 8.104], [4.391, 5.923, 4.974], [4.722, 9.467, 3.682], [9.334, 9.283, 1.618], [2.456, 2.92, 4.442], [7.946, 0.251, 0.557], [8.652, 1.593, 4.621], [3.332, 4.462, 6.7], [9.923, 1.365, 2.398], [3.749, 7.278, 10.053], [6.41, 10.811, 5.306], [3.065, 10.168, 10.773], [8.838, 3.017, 0.765], [6.133, 2.547, 4.842], [6.91, 8.722, 0.78], [1.835, 5.678, 3.33], [9.259, 6.814, 10.667], [9.375, 8.695, 8.836]], "Si": [[7.821, 9.798, 1.436], [3.8, 2.411, 9.441], [10.316, 2.363, 1.194], [4.292, 10.489, 9.79], [1.735, 7.075, 2.644], [9.946, 0.89, 3.938], [10.886, 8.965, 1.471], [8.071, 4.947, 6.802], [3.654, 6.084, 6.414], [3.882, 6.515, 0.601], [1.892, 8.542, 6.662], [7.727, 2.902, 4.516], [5.795, 1.274, 5.89], [4.495, 3.621, 1.046], [10.194, 7.712, 9.776], [9.945, 9.328, 5.549], [8.362, 9.539, 7.939], [7.538, 7.708, 5.851], [10.743, 5.332, 8.318], [1.871, 1.566, 3.829], [2.097, 3.537, 7.341], [6.634, 2.762, 8.391], [3.157, 9.607, 4.17], [7.532, 3.758, 1.467], [4.981, 7.58, 8.938], [6.276, 9.766, 4.105], [7.158, 0.536, 10.129]]}}, "structure_relaxed_by_dft": {"cubic_cell_side_angstrom": 10.887, "positions_angstrom": {"Mg": [[4.805, 7.201, 3.532], [1.844, 3.893, 2.703], [1.832, 0.544, 0.893], [2.147, 8.579, 9.905], [2.765, 0.339, 7.054], [9.595, 4.985, 0.368], [7.227, 6.928, 0.219], [0.989, 3.318, 10.281], [4.135, 3.854, 4.509]], "O": [[2.255, 6.911, 6.406], [5.589, 0.323, 10.375], [7.238, 8.6, 7.135], [5.077, 3.078, 8.83], [0.312, 8.532, 10.709], [7.629, 3.537, 3.051], [0.213, 3.835, 1.316], [0.374, 1.379, 4.593], [3.649, 2.392, 0.158], [2.664, 8.14, 3.456], [4.529, 6.826, 7.497], [6.284, 6.937, 9.454], [7.16, 6.163, 6.104], [8.988, 7.952, 5.295], [3.944, 3.798, 2.517], [7.393, 2.107, 9.592], [9.813, 10.183, 4.174], [3.625, 0.841, 8.863], [2.608, 0.145, 3.909], [9.359, 5.577, 7.385], [0.28, 1.616, 0.031], [0.859, 4.552, 7.288], [4.991, 6.83, 1.661], [7.211, 4.194, 7.931], [2.483, 3.332, 8.966], [7.708, 5.227, 1.058], [6.038, 3.148, 0.974], [7.62, 10.555, 8.84], [7.209, 10.203, 2.888], [6.476, 8.187, 4.589], [2.379, 6.821, 1.154], [0.52, 8.781, 5.8], [4.043, 4.887, 0.153], [0.238, 7.576, 2.356], [1.03, 10.026, 1.839], [0.314, 6.794, 8.775], [1.71, 1.913, 2.297], [1.763, 1.985, 6.972], [4.75, 9.206, 8.81], [4.208, 1.146, 6.102], [8.289, 3.931, 5.562], [10.49, 4.417, 9.566], [9.29, 10.154, 6.728], [3.036, 9.365, 5.749], [6.625, 1.699, 7.168], [1.976, 9.217, 8.022], [4.382, 5.893, 4.948], [4.693, 9.498, 3.595], [9.325, 9.253, 1.588], [2.454, 2.922, 4.475], [7.954, 0.296, 0.562], [8.562, 1.573, 4.612], [3.334, 4.417, 6.684], [9.872, 1.362, 2.405], [3.713, 7.255, 10.018], [6.38, 10.785, 5.275], [3.086, 10.121, 10.751], [8.817, 2.996, 0.774], [6.058, 2.559, 4.836], [6.898, 8.727, 0.718], [1.764, 5.636, 3.441], [9.235, 6.779, 10.632], [9.358, 8.655, 8.793]], "Si": [[7.816, 9.779, 1.411], [3.762, 2.396, 9.405], [10.3, 2.345, 1.206], [4.309, 10.454, 9.764], [1.714, 6.99, 2.668], [9.875, 0.898, 3.943], [10.877, 8.926, 1.467], [8.016, 4.959, 6.767], [3.64, 6.036, 6.388], [3.877, 6.457, 0.593], [1.898, 8.479, 6.599], [7.659, 2.898, 4.505], [5.735, 1.269, 5.883], [4.473, 3.578, 1.043], [10.172, 7.671, 9.734], [9.913, 9.278, 5.499], [8.355, 9.517, 7.9], [7.477, 7.701, 5.814], [10.7, 5.306, 8.246], [1.83, 1.579, 3.877], [2.074, 3.486, 7.276], [6.601, 2.78, 8.366], [3.138, 9.56, 4.12], [7.488, 3.709, 1.452], [4.962, 7.542, 8.904], [6.238, 9.758, 4.062], [7.169, 0.576, 10.085]]}}, "run_times": ["melt and quench on the learned potential PET-MAD-S 1.6 (with VASP's single points, to correct its pressure), 6 runs (99 atoms): 4,742 to 6,490 s each on 4 vCPUs (AMD EPYC, Intel Xeon).", "r²SCAN+rVV10 relaxation in VASP, 6 runs (99 atoms): 214 to 623 s each on 16 vCPUs (AMD EPYC, Intel Xeon).", "r²SCAN response to a field in VASP, 4 runs (99 atoms): 677 to 1,284 s each on 16 vCPUs (AMD EPYC, Intel Xeon).", "r²SCAN response to a field in VASP (again, by damped steps, as the Born charges had missed their sum rule), 3 runs (99 atoms): 911 to 2,618 s each on 16 vCPUs (AMD EPYC, Intel Xeon).", "r²SCAN+rVV10 force constants in VASP, 4 runs (99 atoms): 373 to 854 s each on 16 vCPUs (AMD EPYC, Intel Xeon).", "r²SCAN+rVV10 elastic constants in VASP, 6 runs (99 atoms): 732 to 1,720 s each on 16 vCPUs (AMD EPYC, Intel Xeon).", "HSE06 levels in VASP, 4 runs (99 atoms): 128 to 178 s each on 16 vCPUs (AMD EPYC).", "r²SCAN optical spectrum in VASP, 4 runs (99 atoms): 324 to 701 s each on 16 vCPUs (AMD EPYC, Intel Xeon)."]}